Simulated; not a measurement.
{"formula": "Cr2(PO4)(P2O7)", "space_group": "C2/c", "property": "electric field gradients and quadrupole couplings", "method": {"name": "r²SCAN+U (U = 1 eV on Cr)", "program": "dft", "known_error": "In our tests on 74 crystals, none a known magnet or with a U, 83 quadrupole couplings lay typically 10% from the measured ones, but small ones can be far off, and in four salts with nearly degenerate d orbitals Fe's Mössbauer splittings were mostly 1.6 to 3 times too large."}, "notes": ["The gradients are for atoms at rest. Vzz is the tensor's principal value of largest size. A coupling is the size of eQVzz/h, for the isotope's tabulated quadrupole moment Q (Stone, IAEA, INDC(NDS)-0833, 2021). A site's number counts its element's sites in the structure's order.", "The gradients are those of the magnetic state, whose order, uneven filling of the orbitals or slight distortion can give a site a gradient or an asymmetry that the structure's symmetry forbids. Where it makes a site's atoms differ, the largest is given. An NQR line leaves out the hyperfine field of that order, which would split it.", "The remaining notes are on the crystal's structure and ground state.", "In our tests on oxides, the gap in r²SCAN with a U missed measured ones by 0.5 eV on average, and was about as often too wide as too narrow.", "r²SCAN+U can choose the wrong magnetic order, or give one to a crystal that really has none."], "caution": "Some of these results are doubtful; see the notes after them.", "structure": {"cell": {"a": 11.436, "b": 8.37, "c": 8.713, "beta": 113.72}, "sites": [["Cr", "8f", 0.1259, 0.2392, 0.0391], ["P", "4e", 0, 0.0426, 0.25], ["P", "8f", 0.1097, 0.4364, 0.7099], ["O", "4e", 0, 0.4796, 0.25], ["O", "8f", 0.0446, 0.3232, 0.5652], ["O", "8f", 0.0769, 0.056, 0.9047], ["O", "8f", 0.0949, 0.1474, 0.2122], ["O", "8f", 0.1856, 0.4329, 0.1754], ["O", "8f", 0.1901, 0.3417, 0.8718]], "relaxed_in": "r²SCAN+U (U = 1 eV on Cr)", "starting_structure": "a calculated one from the Materials Project"}, "values": {"sites": {"Cr": {"Vzz_1e21_V_per_m2": 2.43, "asymmetry": 0.22, "isotope": "53Cr", "quadrupole_coupling_size_MHz": 8.81, "highest_NQR_line_MHz": 4.44}, "P1": {"Vzz_1e21_V_per_m2": 0.97, "asymmetry": 0.84}, "P2": {"Vzz_1e21_V_per_m2": 5.36, "asymmetry": 0.7}, "O1": {"Vzz_1e21_V_per_m2": 12.9, "asymmetry": 0.52, "Vzz_axis": "at 26° to its shortest bond (to P)", "isotope": "17O", "quadrupole_coupling_size_MHz": 8.01, "highest_NQR_line_MHz": 2.29}, "O2": {"Vzz_1e21_V_per_m2": 10.1, "asymmetry": 0.4, "Vzz_axis": "at 17° to its shortest bond (to P)", "isotope": "17O", "quadrupole_coupling_size_MHz": 6.23, "highest_NQR_line_MHz": 1.82}, "O3": {"Vzz_1e21_V_per_m2": 9.9, "asymmetry": 0.46, "Vzz_axis": "towards a neighbouring P", "isotope": "17O", "quadrupole_coupling_size_MHz": 6.13, "highest_NQR_line_MHz": 1.77}, "O4": {"Vzz_1e21_V_per_m2": 9.63, "asymmetry": 0.32, "Vzz_axis": "at 12° to its shortest bond (to P)", "isotope": "17O", "quadrupole_coupling_size_MHz": 5.96, "highest_NQR_line_MHz": 1.75}, "O5": {"Vzz_1e21_V_per_m2": 9.98, "asymmetry": 0.32, "Vzz_axis": "at 15° to its shortest bond (to P)", "isotope": "17O", "quadrupole_coupling_size_MHz": 6.18, "highest_NQR_line_MHz": 1.82}, "O6": {"Vzz_1e21_V_per_m2": -9.84, "asymmetry": 0.98, "isotope": "17O", "quadrupole_coupling_size_MHz": 6.09, "highest_NQR_line_MHz": 1.62}}}, "ground_state": {"method": "r²SCAN+U", "program": "dft", "energy_above_hull_meV_per_atom": 12, "magnetic_order": "ferromagnetic", "kind_of_order_is_decided_in_this_method": false}, "notes_on_the_results": {"notes": ["By Löwdin's projections, O1's p orbital along the axis of Vzz holds 1.48 electrons, and the two across it 1.80 each on average; O2's p orbital along the axis of Vzz holds 1.53 electrons, and the two across it 1.77 each on average; O5's p orbital along the axis of Vzz holds 1.54 electrons, and the two across it 1.76 each on average. These counts move charge from anions to cations, so they compare only between sites with like neighbours, and to about 0.03 electron. In our tests such counts followed large changes of a gradient, but not always those of about 10%.", "Where the asymmetry is near 1, Vzz's sign and axis say little.", "The remaining notes are on the crystal's structure and ground state.", "The magnetic order is undecided, since the lowest states are too close to rank with confidence.", "The electrons with a U may settle in several states, and this is the lowest that a search found in this cell."]}, "run_times": {"this_property": ["r²SCAN+U single point with electric field gradients, 2 runs (32 atoms, spin-polarised): 53 s (144 k-points) and 98 s (288 k-points) on 16 vCPUs (AMD EPYC).", "r²SCAN+U single point (32 atoms, 288 k-points, spin-polarised): 2.1 min on 16 vCPUs (AMD EPYC).", "Together these used 73 vCPU-minutes."]}}